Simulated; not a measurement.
{"series": "Knocking W, kicked with any ligands of its own, off bare W(110), along the normal, after a modification (3 in the cell, or 3.5 per nm²)", "what_changes": "the modifier, and with it the site", "about": "These values are gathered from the members' own records, and the series may have further members that aren't given here. A pair of members is compared in the methods that have both. The methods disagree on it if two put it in opposite orders, each by more than any stated margin, and it's otherwise too close to tell if one is within that margin. Signs are counted likewise. A percentage is null where the mean size is within the margin. Agreement between methods doesn't show that they're right.", "quantities": [{"quantity": "the least kick that takes it off, in eV", "methods_and_checks": ["Molecular dynamics in r²SCAN in VASP, on few k-points, with each threshold found to within 3%. Where surfaces are compared, each has one site, chosen for its few bonds to the host, and beside a foreign atom if any is. It needn't be the easiest site. A group's atoms all get the same velocity, and the threshold for a recoil of just one of them could be quite different. A sample was searched again in other functionals. Three thresholds in r²SCAN were checked against electron-beam damage. A threshold's largest part is the energy to free an atom, which was checked by 24 elements' cohesive energies, without zero-point or spin–orbit terms. In r²SCAN those are a mean of 0.36 eV (6%) off, and the differences between elements 0.51 eV (25%), of which 94% have the right sign. The three thresholds meet the marks that were set beforehand, but those differences miss theirs, of 20%, so a comparison between elemental solids is rough."], "members": [{"member": "added H: W from atom 49, with 11 bonds to H and W", "r²SCAN": 10.8}, {"member": "added O: W from atom 48, with 11 bonds to O and W", "note": "It probably has to squeeze past another atom.", "r²SCAN": 11.7}]}, {"quantity": "the frozen removal energy, in eV", "methods_and_checks": ["In VASP, on few k-points. The energy to take the kicked atoms far away with every atom frozen, theirs and the slab's, as single points on the r²SCAN structure. The slab and the free atoms are each neutral, and each the lowest that a few starting spins led to. The other methods start from r²SCAN's electronic states, and only rVV10 has long-range dispersion. Nothing relaxes, so it's more than a desorption energy. It can't be measured."], "members": [{"member": "added H: W from atom 49, with 11 bonds to H and W", "r²SCAN": 10.06, "r²SCAN+rVV10": 10.46, "PBEsol": 11.37, "RPBE": 9.42}, {"member": "added O: W from atom 48, with 11 bonds to O and W", "r²SCAN": 10.55, "r²SCAN+rVV10": 10.97, "PBEsol": 11.86, "RPBE": 9.77}], "agreement": {"margin": 0.1, "all methods": {"on_each_member's_sign": {"agree": 2, "disagree": 0}, "on_each_pair's_order": {"agree": 1, "disagree": 0}}, "r²SCAN+rVV10 against r²SCAN": {"on_each_member's_sign": {"agree": 2, "disagree": 0}, "on_each_pair's_order": {"agree": 1, "disagree": 0}, "mean_difference": 0.41, "mean_absolute_difference_as_percent_of_the_mean_size": 4.0, "mean_absolute_difference_in_changes_between_members_as_percent_of_their_mean_size": 4.1}, "PBEsol against r²SCAN": {"on_each_member's_sign": {"agree": 2, "disagree": 0}, "on_each_pair's_order": {"agree": 1, "disagree": 0}, "mean_difference": 1.31, "mean_absolute_difference_as_percent_of_the_mean_size": 12.7, "mean_absolute_difference_in_changes_between_members_as_percent_of_their_mean_size": 0.0}, "RPBE against r²SCAN": {"on_each_member's_sign": {"agree": 2, "disagree": 0}, "on_each_pair's_order": {"agree": 1, "disagree": 0}, "mean_difference": -0.71, "mean_absolute_difference_as_percent_of_the_mean_size": 6.9, "mean_absolute_difference_in_changes_between_members_as_percent_of_their_mean_size": 28.6}}}]}